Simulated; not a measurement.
{"series": "Guests put into the same voids of amorphous Ru₇₂B₂₈, in which only the guest changes", "guest": "Re", "host": "amorphous Ru₇₂B₂₈", "what": "One extra Re atom, put in turn into each cell's roomiest void and the roomiest that lies 4.5 Å or more from that, and the lowest way that was found out of the place in which it comes to rest. That can be the site of a host atom, which it has pushed away. These are single hops, often uphill or with neighbours moving too, and not a path across the film.", "method": "Plane-wave PAW DFT in our DFT code, in neutral cells at the host's own lattice, with a Gaussian smearing of 0.1 eV and no vibrational terms. r²SCAN relaxed the atoms to about 0.025 eV/Å, and ran climbing-image elastic bands to 0.06, at the one k-point (¼, ¼, ¼) and without the program's default test that a top has only one unstable direction. Its energies are single points with a search for lower electronic states, on a shifted 2×2×2 mesh, with a smooth cutoff centred on 510 eV, and are extrapolated to no smearing. PBEsol and RPBE have the same structures, scaled to the host's volume in that functional, with no relaxation or search of their own, so a very low barrier can come out negative. They start from r²SCAN's state, or for a foreign guest from V to Ni afresh, with a moment on it.", "search": "The learned potential PET-MAD-S 1.6 let the guest fall, up to six times, to any lower state that it found within 2 Å or behind a barrier under 0.3 eV. It then pulled it in up to 16 directions until it rested in a well 2 Å or more away, and relaxed up to six of those paths. r²SCAN ran up to four of the lowest. From r²SCAN's start, another learned potential then made bands to up to 32 points around the guest, and r²SCAN ran up to three of the lowest. Where r²SCAN met a lower start, both searches proposed again from there, for up to six rounds in all. r²SCAN's lowest band from the last start that moves the guest 1.8 Å or more is given, with any that ends in a well preferred.", "definitions": "The solution energy is the cell's with the guest, less the host's and that of an atom of the guest's element. Where the host relaxed to a lower state once the guest was taken out, that state is the reference (host_settled_by_eV). The barrier is the path's top over its start, and the top over the element is the sum of those two. Any settling of the glass along the path counts in its top and end. An element's reference is its crystal, relaxed in each functional: hexagonal close-packed Re. A rate is (kT/h) exp(−barrier/kT), with that prefactor assumed, for a guest that is already at the start. It ignores the hop back, and so is no rate of diffusion. Neighbours lie within 0.45 Å of the sum of the two covalent radii. Charges and volumes are Bader's, and are null where the program warned of unstable basins at or beside the guest, and for Be, whose charges proved erratic. Moments are Hirshfeld's, and in a host that is otherwise no magnet a small one on the cell alone may be an artefact. atoms_near lists those within 3.6 Å of the guest, by their x, y and z from it in Å. band is at the one k-point, and gives each image's distance of the guest from its start in Å, and its energy in eV. Of the other bands, an unfinished one was usually stopped as too high, so its top is no saddle, and one to no well ends under 0.05 eV below its top. band's_warnings are the program's own codes. estimated_change_at_a_relaxed_volume_eV comes from the pressures and the bulk modulus, and isn't included in any value.", "lab_check": "This missed its check. In 16 scored cases in Pd–Cu–Si and Fe–Ni–B glasses, the main method's mean barrier was on average 58% from the measured activation energy of diffusion (as tabulated by Faupel et al., Rev. Mod. Phys., 2003), and too low in all, where our mark was 25%. So these single hops' barriers and rates shouldn't be taken for those of long-range diffusion. Changes between guests in one glass were off by a mean of 0.84 eV, or 95% of their measured size, and 29 of the 45 over 0.3 eV had the right sign. No solution energy was checked.", "known_errors": "Sites differ, so in nitrides and carbides a case's mean solution energy has a standard error of about 0.24 eV (34% of its typical size), and its mean barrier one of 0.23 eV (18%). In other hosts those are 0.16 eV (26%) and 0.18 eV (16%). A missed path leaves a barrier too high, and a missed site leaves a solution energy too high and usually its barrier too low. A settling of the glass that no run exposed counts as binding, and leaves a solution energy too low. The later rounds of the search lowered the first round's top by over 0.1 eV in 161 of 791 voids. In 5% of hops the motion across the top is chiefly the host's, so the barrier of the guest's own step may differ. In 15 cases, a search twice as hard from another seed moved 90 solution energies by a mean of 0.24 eV (31% of their mean size): 22 down and 14 up by over 0.1 eV, and at worst by 2.0. It moved 88 barriers by a mean of 0.29 eV (22% of their mean size): 22 down and 24 up by over 0.1 eV, and at worst by 2.5. It moved those 15 cases' mean barriers by a mean of 0.16 eV (12% of their mean size). Going from the one k-point to the mesh moved 1309 barriers of voids and vacancies by a mean of 0.05 eV (5% of their mean size), and a 3×3×3 mesh then moved 16 voids' barriers by a mean of 0.02 eV (1% of their mean size). VASP's r²SCAN, on the same structures, differed from 23 barriers by a mean of 0.005 eV (0.5% of their mean size). The test of a top's order left 13 voids' barriers unchanged, 12 of them in metallic glasses. Three more, in trial cells of nitrides, gave no comparison, as the repeat found a lower start. No larger cell was tried.", "the_host": {"cells": "3 periodic cells with no surface, chosen from four or five for a low energy and no strong Bragg peak, though so small a cell can be partly ordered or demixed. Learned potentials quenched them from the melt (NEP89, under 1 GPa, at about 10, 40 and 600 K/ps). The learned PET-MAD-S 1.6 annealed each briefly and kept whichever of 270 or more local disturbances, swaps of unlike atoms among them, lowered it, and r²SCAN relaxed it to about zero stress. Such a glass can still settle further, and a deposited film can be more porous, less pure or crystalline.", "atoms_in_a_cell": {"B": 30, "Ru": 78}, "in_r²SCAN_without_spin": {"density_g_cm3": 10.73, "one_cell's_rough_bulk_modulus_GPa": 310, "states_at_the_Fermi_level_per_eV_and_atom": 0.76, "mean_Bader_charges_e": {"B": -0.12, "Ru": 0.05}}}, "over_the_voids": {"solution_energy_eV": {"count": 6, "mean": {"r²SCAN": 0.89, "PBEsol": 0.95, "RPBE": 0.89}, "r²SCAN's_range": [0.41, 1.39], "r²SCAN's_standard_error": 0.16, "methods'_agreement_beyond_0.05_eV": {"on_each_member's_sign": {"agree": 6, "disagree": 0}, "on_each_pair's_order": {"agree": 13, "disagree": 0, "too_close_to_tell": 2}}}, "barrier_eV": {"count": 6, "mean": {"r²SCAN": 1.81, "PBEsol": 1.89, "RPBE": 1.71}, "r²SCAN's_range": [1.31, 2.35], "r²SCAN's_standard_error": 0.18, "methods'_agreement_beyond_0.05_eV": {"on_each_member's_sign": {"agree": 6, "disagree": 0}, "on_each_pair's_order": {"agree": 13, "disagree": 0, "too_close_to_tell": 2}}}, "top_over_the_element_eV": {"count": 6, "mean": {"r²SCAN": 2.7, "PBEsol": 2.84, "RPBE": 2.6}, "r²SCAN's_range": [2.0, 3.24], "r²SCAN's_standard_error": 0.17, "methods'_agreement_beyond_0.05_eV": {"on_each_member's_sign": {"agree": 6, "disagree": 0}, "on_each_pair's_order": {"agree": 12, "disagree": 3}}}}, "voids": [{"cell": 1, "solution_energy_eV": {"r²SCAN": 1.39, "PBEsol": 1.44, "RPBE": 1.33}, "barrier_eV": {"r²SCAN": 1.31, "PBEsol": 1.33, "RPBE": 1.24}, "top_over_the_element_eV": {"r²SCAN": 2.7, "PBEsol": 2.78, "RPBE": 2.57}, "end_over_start_eV": {"r²SCAN": 0.47, "PBEsol": 0.5, "RPBE": 0.47}, "log10_of_the_hop's_rate_per_s": {"100 °C": {"r²SCAN": -4.9, "PBEsol": -5.1, "RPBE": -3.9, "spread": 1.2}, "400 °C": {"r²SCAN": 3.3, "PBEsol": 3.2, "RPBE": 3.8, "spread": 0.6}}, "in_r²SCAN": {"start's_distance_from_the_void_Å": 1.2, "at_the_start": {"neighbours": {"B": {"count": 1, "shortest_Å": 2.12, "mean_Å": 2.12}, "Ru": {"count": 10, "shortest_Å": 2.41, "mean_Å": 2.71}}, "charge_e": 0.27, "volume_Å³": 14.6, "moment_μB": 0.0}, "host_atoms_displaced_over_1_Å_at_the_start": {"B": 1, "Ru": 1}, "rise_in_the_cell's_pressure_on_insertion_GPa": 3.94, "estimated_change_at_a_relaxed_volume_eV": {"solution_energy": -0.19, "barrier": -0.06}, "at_the_top": {"neighbours": {"B": {"count": 2, "shortest_Å": 2.57, "mean_Å": 2.68}, "Ru": {"count": 9, "shortest_Å": 2.41, "mean_Å": 2.64}}, "charge_e": 0.47, "volume_Å³": 14.1, "moment_μB": 0.0, "atoms_near": "Ru 1.57 -1.23 -1.35; Ru 1.54 1.74 0.68; Ru -1.73 0.03 -1.75; Ru -2.19 -0.92 0.90; Ru -0.16 0.42 2.52; B 1.91 -0.18 1.70; Ru -0.72 -2.43 -0.77; Ru 0.59 -2.10 1.58; Ru -1.91 1.63 1.08; B 0.23 -0.18 -2.78; B 2.77 0.87 -0.84; B 1.74 2.20 -1.47; Ru -0.36 3.29 -0.32; Ru 0.04 2.06 -2.81"}, "moving_most_across_the_top": "B, 2.8 Å from the guest", "at_the_end": {"neighbours": {"B": {"count": 2, "shortest_Å": 2.54, "mean_Å": 2.66}, "Ru": {"count": 11, "shortest_Å": 2.36, "mean_Å": 2.75}}, "charge_e": 0.52, "volume_Å³": 13.7, "moment_μB": 0.0}, "jump_Å": 2.43, "neighbours_left_behind": 5, "other_atoms_that_moved_over_1_Å": ["Ru 1.6", "B 1.4", "Ru 1.2", "Ru 1.0"], "band": [[0.0, 0.0], [0.2, 0.35], [0.6, 0.43], [0.7, 0.42], [0.9, 0.51], [1.2, 0.8], [1.5], [1.9, 0.91], [2.1, 0.79], [2.4, 0.51]], "other_bands'_tops_eV": ["1.52 (unfinished)", "1.76 (unfinished)", "1.78 (unfinished)", "1.85 (unfinished)", "1.94 (unfinished)"], "moved_with_spin": false, "rise_in_the_cell's_pressure_from_start_to_top_GPa": 0.56}}, {"cell": 1, "solution_energy_eV": {"r²SCAN": 0.72, "PBEsol": 0.64, "RPBE": 0.76}, "barrier_eV": {"r²SCAN": 2.09, "PBEsol": 2.32, "RPBE": 1.91}, "top_over_the_element_eV": {"r²SCAN": 2.8, "PBEsol": 2.96, "RPBE": 2.67}, "end_over_start_eV": {"r²SCAN": 1.91, "PBEsol": 2.16, "RPBE": 1.76}, "log10_of_the_hop's_rate_per_s": {"100 °C": {"r²SCAN": -15.3, "PBEsol": -18.4, "RPBE": -12.9, "spread": 5.5}, "400 °C": {"r²SCAN": -2.5, "PBEsol": -4.2, "RPBE": -1.2, "spread": 3.0}}, "in_r²SCAN": {"start's_distance_from_the_void_Å": 1.0, "at_the_start": {"neighbours": {"B": {"count": 3, "shortest_Å": 2.24, "mean_Å": 2.33}, "Ru": {"count": 10, "shortest_Å": 2.58, "mean_Å": 2.71}}, "charge_e": 0.42, "volume_Å³": 13.6, "moment_μB": 0.0, "atoms_near": "B -1.98 -0.58 0.87; B 1.43 0.79 1.64; B 0.17 2.17 1.09; Ru 2.49 0.51 -0.42; Ru 0.60 2.32 -0.96; Ru 0.95 -2.20 -1.01; Ru -1.57 1.09 -1.84; Ru 0.66 -0.07 -2.58; Ru -0.38 -2.34 1.26; Ru -0.83 0.81 2.49; Ru -1.82 -1.71 -1.14; Ru 2.15 -1.37 1.36; Ru -1.95 2.16 0.46; Ru 0.67 -1.02 3.29"}, "host_atoms_displaced_over_1_Å_at_the_start": {"B": 1, "Ru": 1}, "rise_in_the_cell's_pressure_on_insertion_GPa": 3.2, "estimated_change_at_a_relaxed_volume_eV": {"solution_energy": -0.12, "barrier": -0.22}, "at_the_top": {"neighbours": {"B": {"count": 2, "shortest_Å": 2.36, "mean_Å": 2.43}, "Ru": {"count": 9, "shortest_Å": 2.39, "mean_Å": 2.65}}, "charge_e": 0.49, "volume_Å³": 14.0, "moment_μB": 0.0, "atoms_near": "B 1.15 1.99 -0.57; Ru 0.12 1.52 1.85; Ru -1.38 -0.09 -1.97; Ru -0.59 -2.40 -0.19; B 0.52 -1.49 -1.93; Ru 0.19 -1.13 2.26; Ru 1.63 0.43 -1.98; Ru -0.91 2.45 -0.33; Ru 2.44 0.12 1.22; Ru 1.98 -1.83 -0.43; Ru -2.51 0.75 2.12; B 3.32 -0.09 -0.79; Ru -3.23 1.31 -0.68; Ru -2.26 -2.04 1.83; B 0.31 -3.18 1.63; B -2.00 -2.22 -2.00"}, "moving_most_across_the_top": "B, 2.4 Å from the guest", "at_the_end": {"neighbours": {"B": {"count": 2}, "Ru": {"count": 8, "shortest_Å": 2.4, "mean_Å": 2.55}}, "charge_e": 0.53, "volume_Å³": 14.0, "moment_μB": 0.0}, "jump_Å": 2.1, "neighbours_left_behind": 8, "other_atoms_that_moved_over_1_Å": ["Ru 1.8", "B 1.3", "Ru 1.1"], "band": [[0.0, 0.0], [0.1, 0.05], [0.1, 0.32], [0.1, 1.45], [0.2, 1.96], [0.2, 1.87], [0.2, 1.63], [0.8, 1.67], [1.5, 2.01], [2.0, 2.09], [2.1, 1.94]], "other_bands'_tops_eV": ["2.62", "2.92", "3.14 (unfinished)", "3.62 (unfinished)"], "moved_with_spin": false, "rise_in_the_cell's_pressure_from_start_to_top_GPa": 2.05}}, {"cell": 2, "took_the_site_of_a_host_atom": "Ru", "solution_energy_eV": {"r²SCAN": 1.34, "PBEsol": 1.45, "RPBE": 1.27}, "barrier_eV": {"r²SCAN": 1.53, "PBEsol": 1.38, "RPBE": 1.46}, "top_over_the_element_eV": {"r²SCAN": 2.87, "PBEsol": 2.83, "RPBE": 2.73}, "end_over_start_eV": {"r²SCAN": 0.73, "PBEsol": 0.67, "RPBE": 0.68}, "log10_of_the_hop's_rate_per_s": {"100 °C": {"r²SCAN": -7.7, "PBEsol": -5.8, "RPBE": -6.8, "spread": 1.9}, "400 °C": {"r²SCAN": 1.7, "PBEsol": 2.8, "RPBE": 2.2, "spread": 1.1}}, "in_r²SCAN": {"start's_distance_from_the_void_Å": 1.8, "at_the_start": {"neighbours": {"B": {"count": 2, "shortest_Å": 2.1, "mean_Å": 2.27}, "Ru": {"count": 11, "shortest_Å": 2.45, "mean_Å": 2.76}}, "charge_e": 0.38, "volume_Å³": 13.9, "moment_μB": 0.0}, "host_atoms_displaced_over_1_Å_at_the_start": {"Ru": 3}, "rise_in_the_cell's_pressure_on_insertion_GPa": 4.41, "estimated_change_at_a_relaxed_volume_eV": {"solution_energy": -0.24, "barrier": 0.0}, "at_the_top": {"neighbours": {"B": {"count": 3, "shortest_Å": 2.18, "mean_Å": 2.29}, "Ru": {"count": 8, "shortest_Å": 2.43, "mean_Å": 2.65}}, "charge_e": 0.48, "volume_Å³": 13.4, "moment_μB": 0.0, "atoms_near": "B 0.51 -1.94 0.85; B 1.61 -0.03 -1.68; B 0.28 1.54 1.78; Ru -0.71 -0.11 -2.32; Ru -1.78 1.65 0.51; Ru 2.37 -0.73 0.36; Ru 1.60 1.97 0.13; Ru -2.31 -1.07 -0.19; Ru 0.23 -0.54 2.59; Ru 0.69 -2.35 -1.23; B -1.35 -1.96 1.84; Ru -2.42 -0.10 2.24; Ru -0.50 3.15 -1.45"}, "moving_most_across_the_top": "the guest", "at_the_end": {"neighbours": {"B": {"count": 2, "shortest_Å": 2.34, "mean_Å": 2.4}, "Ru": {"count": 10, "shortest_Å": 2.38, "mean_Å": 2.65}}, "charge_e": 0.47, "volume_Å³": 13.0, "moment_μB": 0.0}, "jump_Å": 2.58, "neighbours_left_behind": 8, "other_atoms_that_moved_over_1_Å": ["Ru 2.4", "Ru 1.8", "Ru 1.1"], "band": [[0.0, 0.0], [0.1, 0.27], [0.8, 0.55], [1.1, 1.02], [1.6, 1.57], [1.9, 1.22], [2.1, 1.26], [2.2, 1.28], [2.5, 1.15], [2.6, 0.88], [2.6, 0.74]], "other_bands'_tops_eV": ["1.59", "2.11 (unfinished)", "2.15 (unfinished)", "2.48 (unfinished)", "3.38 (unfinished)"], "moved_with_spin": false, "rise_in_the_cell's_pressure_from_start_to_top_GPa": 0.02}}, {"cell": 2, "took_the_site_of_a_host_atom": "Ru", "solution_energy_eV": {"r²SCAN": 0.89, "PBEsol": 1.13, "RPBE": 0.94}, "barrier_eV": {"r²SCAN": 2.35, "PBEsol": 2.6, "RPBE": 2.25}, "top_over_the_element_eV": {"r²SCAN": 3.24, "PBEsol": 3.73, "RPBE": 3.19}, "end_over_start_eV": {"r²SCAN": 0.58, "PBEsol": 0.56, "RPBE": 0.48}, "log10_of_the_hop's_rate_per_s": {"100 °C": {"r²SCAN": -18.8, "PBEsol": -22.2, "RPBE": -17.4, "spread": 4.8}, "400 °C": {"r²SCAN": -4.4, "PBEsol": -6.3, "RPBE": -3.7, "spread": 2.6}}, "in_r²SCAN": {"start's_distance_from_the_void_Å": 2.6, "at_the_start": {"neighbours": {"B": {"count": 2, "shortest_Å": 2.34, "mean_Å": 2.41}, "Ru": {"count": 10, "shortest_Å": 2.46, "mean_Å": 2.74}}, "charge_e": 0.51, "volume_Å³": 14.3, "moment_μB": 0.0, "atoms_near": "B -0.97 -2.12 0.23; Ru -2.03 1.36 0.33; B 0.15 1.25 -2.15; Ru 0.92 0.98 2.14; Ru -0.05 -1.91 -1.69; Ru 0.06 -1.64 2.08; Ru 2.44 -0.50 0.91; Ru 2.03 0.30 -1.69; Ru -1.76 0.30 -2.16; Ru 0.41 2.81 0.55; Ru -2.57 -1.04 1.22; Ru -1.51 0.48 2.81; B 2.02 -2.49 1.41; Ru -1.17 2.93 -1.56"}, "host_atoms_displaced_over_1_Å_at_the_start": {"B": 7, "Ru": 2}, "rise_in_the_cell's_pressure_on_insertion_GPa": 4.49, "estimated_change_at_a_relaxed_volume_eV": {"solution_energy": -0.25, "barrier": -0.26}, "at_the_top": {"neighbours": {"B": {"count": 1, "shortest_Å": 2.19, "mean_Å": 2.19}, "Ru": {"count": 10, "shortest_Å": 2.33, "mean_Å": 2.7}}, "charge_e": 0.38, "volume_Å³": 14.0, "moment_μB": 0.0, "atoms_near": "B -1.17 -1.68 -0.77; Ru -0.99 1.17 1.74; Ru 0.62 1.02 -2.19; Ru -1.87 0.62 -1.54; Ru 2.20 0.46 1.11; Ru 0.89 -1.63 -1.78; Ru 1.20 -2.09 0.93; Ru -2.58 -0.68 0.74; Ru -0.71 2.82 -0.70; Ru -0.46 -1.32 2.68; Ru 1.08 2.83 1.02; Ru 2.78 1.95 -1.04; B 2.58 -2.38 -0.73"}, "moving_most_across_the_top": "B, 4.3 Å from the guest", "at_the_end": {"neighbours": {"B": {"count": 1, "shortest_Å": 2.41, "mean_Å": 2.41}, "Ru": {"count": 12, "mean_Å": 2.78}}, "charge_e": 0.38, "volume_Å³": 14.4, "moment_μB": 0.0}, "jump_Å": 2.33, "neighbours_left_behind": 6, "other_atoms_that_moved_over_1_Å": ["Ru 2.1", "B 1.6", "Ru 1.5", "B 1.4", "Ru 1.3", "Ru 1.0", "Ru 1.0"], "band": [[0.0, 0.0], [0.1, 0.1], [0.2, 0.59], [1.1, 2.02], [1.9, 2.21], [2.2, 2.33], [2.5, 1.7], [2.4, 1.29], [2.5, 1.82], [2.4, 1.51], [2.3, 0.79]], "other_bands'_tops_eV": ["2.61 (unfinished)", "3.04 (unfinished)", "3.11 (unfinished)", "3.21 (unfinished)", "4.03 (unfinished)"], "moved_with_spin": false, "rise_in_the_cell's_pressure_from_start_to_top_GPa": 1.91}}, {"cell": 3, "solution_energy_eV": {"r²SCAN": 0.61, "PBEsol": 0.54, "RPBE": 0.53}, "barrier_eV": {"r²SCAN": 1.39, "PBEsol": 1.34, "RPBE": 1.28}, "top_over_the_element_eV": {"r²SCAN": 2.0, "PBEsol": 1.88, "RPBE": 1.81}, "end_over_start_eV": {"r²SCAN": 0.97, "PBEsol": 1.06, "RPBE": 0.87}, "log10_of_the_hop's_rate_per_s": {"100 °C": {"r²SCAN": -5.9, "PBEsol": -5.3, "RPBE": -4.4, "spread": 1.5}, "400 °C": {"r²SCAN": 2.8, "PBEsol": 3.1, "RPBE": 3.6, "spread": 0.8}}, "in_r²SCAN": {"start's_distance_from_the_void_Å": 0.4, "at_the_start": {"neighbours": {"B": {"count": 3, "shortest_Å": 2.21, "mean_Å": 2.27}, "Ru": {"count": 9, "shortest_Å": 2.44, "mean_Å": 2.64}}, "charge_e": 0.43, "volume_Å³": 13.1, "moment_μB": 0.0}, "host_atoms_displaced_over_1_Å_at_the_start": {}, "rise_in_the_cell's_pressure_on_insertion_GPa": 3.36, "estimated_change_at_a_relaxed_volume_eV": {"solution_energy": -0.16, "barrier": 0.0}, "at_the_top": {"neighbours": {"B": {"count": 3, "shortest_Å": 2.13, "mean_Å": 2.41}, "Ru": {"count": 10, "shortest_Å": 2.39, "mean_Å": 2.83}}, "charge_e": 0.55, "volume_Å³": 14.0, "moment_μB": 0.0, "atoms_near": "B 0.07 2.10 0.31; Ru 0.91 -0.39 2.18; Ru 1.50 -0.64 -1.82; B -2.25 -1.12 0.18; Ru -1.15 -1.64 -1.57; B -1.67 1.88 0.54; Ru -0.97 1.76 -1.61; Ru -0.74 -2.54 0.83; B 2.11 1.40 -1.29; Ru 1.93 -2.24 0.40; Ru 3.02 0.07 0.26; B 0.68 -2.65 -1.33; Ru -0.54 1.76 2.50; Ru -1.54 -0.81 2.65; Ru 1.91 2.30 1.43; Ru -3.21 0.55 1.12; Ru -3.05 0.28 -1.59"}, "moving_most_across_the_top": "the guest", "at_the_end": {"neighbours": {"B": {"count": 2, "shortest_Å": 2.27, "mean_Å": 2.3}, "Ru": {"count": 11, "shortest_Å": 2.47, "mean_Å": 2.76}}, "charge_e": 0.42, "volume_Å³": 14.1, "moment_μB": 0.0}, "jump_Å": 3.06, "neighbours_left_behind": 8, "other_atoms_that_moved_over_1_Å": ["Ru 2.6", "B 1.4", "B 1.3"], "band": [[0.0, 0.0], [0.4, 0.25], [1.2, 1.41], [2.0, 0.92], [2.0, 0.46], [1.9, 0.0], [1.9, -0.23], [2.0, 0.16], [2.4, 0.4], [2.8, 1.03], [3.1, 0.96]], "band's_warnings": ["neb_end_point"], "other_bands'_tops_eV": ["2.00 (unfinished)", "2.27 (unfinished)", "2.41 (unfinished)", "2.42 (unfinished)", "2.44 (unfinished)"], "moved_with_spin": false, "rise_in_the_cell's_pressure_from_start_to_top_GPa": -0.01}}, {"cell": 3, "took_the_site_of_a_host_atom": "Ru", "solution_energy_eV": {"r²SCAN": 0.41, "PBEsol": 0.51, "RPBE": 0.52}, "barrier_eV": {"r²SCAN": 2.19, "PBEsol": 2.38, "RPBE": 2.1}, "top_over_the_element_eV": {"r²SCAN": 2.61, "PBEsol": 2.9, "RPBE": 2.62}, "end_over_start_eV": {"r²SCAN": 1.75, "PBEsol": 1.95, "RPBE": 1.66}, "log10_of_the_hop's_rate_per_s": {"100 °C": {"r²SCAN": -16.7, "PBEsol": -19.3, "RPBE": -15.4, "spread": 3.9}, "400 °C": {"r²SCAN": -3.3, "PBEsol": -4.7, "RPBE": -2.6, "spread": 2.1}}, "in_r²SCAN": {"start's_distance_from_the_void_Å": 1.3, "at_the_start": {"neighbours": {"B": {"count": 2, "shortest_Å": 2.27, "mean_Å": 2.46}, "Ru": {"count": 11, "shortest_Å": 2.56, "mean_Å": 2.77}}, "charge_e": 0.47, "volume_Å³": 14.5, "moment_μB": 0.0}, "host_atoms_displaced_over_1_Å_at_the_start": {"B": 2, "Ru": 2}, "rise_in_the_cell's_pressure_on_insertion_GPa": 3.66, "estimated_change_at_a_relaxed_volume_eV": {"solution_energy": -0.19, "barrier": -0.17}, "at_the_top": {"neighbours": {"B": {"count": 1, "shortest_Å": 2.18, "mean_Å": 2.18}, "Ru": {"count": 10, "shortest_Å": 2.37, "mean_Å": 2.78}}, "charge_e": 0.41, "volume_Å³": 15.0, "moment_μB": 0.0, "atoms_near": "B 2.17 0.22 0.14; Ru -1.76 -1.25 0.98; Ru 1.01 -0.78 2.09; Ru -0.21 -0.60 -2.43; Ru 0.95 2.03 -1.21; Ru -1.68 1.44 -1.34; Ru -0.92 2.36 0.92; Ru 1.67 1.96 1.50; B -2.11 0.71 2.20; Ru -0.90 -2.77 -1.21; Ru 2.44 0.05 -2.05; Ru -2.87 -0.87 -1.45; Ru -3.37 0.90 0.50"}, "moving_most_across_the_top": "the guest", "at_the_end": {"neighbours": {"B": {"count": 2, "shortest_Å": 2.39, "mean_Å": 2.4}, "Ru": {"count": 10, "shortest_Å": 2.4, "mean_Å": 2.69}}, "charge_e": 0.41, "volume_Å³": 13.8, "moment_μB": 0.0}, "jump_Å": 2.36, "neighbours_left_behind": 7, "other_atoms_that_moved_over_1_Å": ["B 2.0", "B 1.2", "Ru 1.1", "Ru 1.1"], "band": [[0.0, 0.0], [0.2, 0.86], [0.3, 0.84], [0.3, 1.2], [0.8, 1.96], [1.5], [2.4, 2.09]], "other_bands'_tops_eV": ["3.19", "3.79 (unfinished)", "4.23 (unfinished)", "4.26 (unfinished)"], "moved_with_spin": false, "rise_in_the_cell's_pressure_from_start_to_top_GPa": 1.45}}], "run_times": ["a search for paths on the learned potential PET-MAD-S 1.6 (109 atoms): 7,588 s on 16 vCPUs (AMD EPYC).", "r²SCAN relaxations and elastic bands in our DFT code, for a guest in a void, 12 runs (109 atoms): 56 to 130 s each on one H100.", "searches for saddles and their ends with a learned potential, and not DFT, 6 runs (109 atoms): 132 to 209 s each on one shared H100.", "searches for lower electronic states, and single points in r²SCAN, PBEsol and RPBE, in our DFT code, 7 runs (108 to 109 atoms): 31 to 124 s each on one H100.", "r²SCAN relaxation of an element's crystal in our DFT code (2 atoms): 13 s on 8 vCPUs (AMD EPYC).", "PBEsol relaxation of an element's crystal in our DFT code (2 atoms): 9 s on 8 vCPUs (AMD EPYC).", "RPBE relaxation of an element's crystal in our DFT code (2 atoms): 10 s on 8 vCPUs (AMD EPYC).", "searches for lower electronic states, and single points in r²SCAN, PBEsol and RPBE, in our DFT code, 2 runs (108 atoms): 33 to 41 s each on one H200."]}